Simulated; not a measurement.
{"formula": "TiCl3", "space_group": "C2/m", "property": "band gap", "method": {"name": "HSE06, without phonons or spin–orbit coupling", "program": "dft", "known_error": "In our tests on 44 magnetic insulators of 3d metals, HSE06 missed the measured gap, mostly an edge of absorption, by 0.7 eV on average, and was usually too wide."}, "notes": ["Whether the gap is direct is judged in the zone of the magnetic cell, which is twice as large as the crystal's primitive cell and folds its bands.", "Excitations within a partly filled d shell can absorb light far below this gap.", "The remaining notes are on the crystal's structure and ground state.", "A measured crystal that otherwise matches it is reported with a distortion to a lower symmetry, which the calculated one lacks.", "r²SCAN+U+rVV10 can choose the wrong magnetic order, or give one to a crystal that really has none.", "A U can give moments to a compound with one d electron that really has none, as it does the metal SrVO₃, and VO₂, whose ions really pair."], "caution": "The crystal's structure or ground state is in some doubt; see the notes after the results.", "structure": {"cell": {"a": 6.115, "b": 10.841, "c": 6.133, "beta": 107.6}, "sites": [["Ti", "4g", 0, 0.1607, 0], ["Cl", "4i", 0.2228, 0, 0.2433], ["Cl", "8j", 0.2461, 0.1764, 0.7653]], "relaxed_in": "r²SCAN+U+rVV10 (U = 1.4 eV on Ti)", "starting_structure": "a measured one from the Crystallography Open Database"}, "values": {"band_gap_eV": 2.63, "gap_type": "indirect", "least_direct_gap_eV": 2.71, "sizes_of_the_largest_moments_within_atomic_spheres_μB": {"Ti": 0.81}}, "ground_state": {"method": "r²SCAN+U+rVV10", "program": "dft", "energy_above_hull_meV_per_atom": 0, "band_gap_eV": 1.73, "magnetic_order": "antiferromagnetic", "kind_of_order_is_decided_in_this_method": false}, "notes_on_the_results": {"notes": ["The remaining notes are on the crystal's structure and ground state.", "The crystal's relaxation began in space group C2/m with 24 atoms in the primitive cell, and ended within 0.03 Å of a smaller cell in that group.", "The magnetic order is undecided, since the lowest states are too close to rank with confidence."]}, "run_times": {"this_property": ["HSE06 single point with band energies (16 atoms, 24 k-points, bands at 5 k-points, spin-polarised): 71 s on 16 vCPUs (Intel Xeon)."]}}